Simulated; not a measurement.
{"material": "Pt₃Te₄ on 4H-SiC(0001)", "family": "contacts to silicon carbide", "design": {"semiconductor": "4H-SiC", "face": "(0001)", "contact": "Pt3Te4"}, "name": "Pt₃Te₄ on 4H-SiC(0001)", "semiconductor": "4H-SiC", "semiconductor_face": "(0001)", "contact": "Pt3Te4", "contact_structure": "relaxed from COD 8104024", "contact_space_group": "R-3m", "spin": "none, so any magnetic order is left out", "terminating_element": null, "segregated_element": null, "method": "Periodic cells of alternating semiconductor and contact, each with two interfaces and its own orientation of the contact, which takes the strain. The learned potential PET-MAD chose each cell's endings and arrangement. Our DFT code then relaxed all but the semiconductor's middle in r²SCAN (PAW, 480 eV). A barrier joins r²SCAN's Fermi level to the bulk's HSE06 band edges through the electrostatic potential in that middle, with spin–orbit coupling in the valence edge. It is the named face's, and the interface energy is the mean of that face's and the opposite one's. The interface energy is against the bulk semiconductor and the strained contact, whose strain energy is the learned potential's, at the chemical potentials given, which are in the middle of any range that is left free, and against the pure element for any added atoms. That with no reservoir has each cell at the potentials that favour it least, of those that the two crystals allow. A relaxation has settled once its forces are under 0.12 eV/Å and the next step promises under 0.03 eV, or once they are under 0.35 eV/Å and two steps have gained under 0.03 eV.", "check_against_measurements": {"summary": "This method failed its comparison with measurements on such contacts. Against 8 published barriers of cleanly laid or reacted contacts on bare 6H-SiC, it was 0.39 eV off (root mean square), and 0.18 eV too high on average. Seven more, on oxygen-covered 3C-SiC, were 0.71 eV too low. Over all 15, the difference between two contacts was 0.51 eV off, which is worse than the 0.41 eV of predicting none, and had the right sign in only 12 of 23 pairs that differ by 0.2 eV or more. Most compounds, and interface energies, are unchecked. The calculated gaps are 0.11 to 0.14 eV under the measured ones in Hara's thesis (Kyoto University). So these values are this method's, and aren't known to be a real contact's.", "properties": {}}, "notes": ["with one cell, the barrier is that of the arrangement found, and another search could give a different one", "on this polar face the barrier is rough, as the potential's slope in the semiconductor's middle is followed in a straight line to the face", "every interface is clean and at 0 K; the search lets the outer 3 to 4 Å of each crystal mix, which for a reactive metal can take up most or all of the contact, as that may be only 11 Å thick", "the search is short and can miss the lowest arrangement, and the barriers have no image lowering or band bending", "the k-mesh is shifted to leave out the zone's centre, so states at a band's very edge aren't sampled; a negative barrier means that the Fermi level lies in the band, and its size is rough", "VASP supplied the band edges' small steps from the k-mesh to the true extrema, and the spin–orbit shift", "the search could add or remove outer atoms, so the element that meets the contact needn't be the one that usually ends this face"], "electron_barrier_eV": 1.09, "hole_barrier_eV": 2.05, "hse06_band_gap_eV": 3.14, "interface_energy_J_per_m2": 0.78, "interface_energy_with_no_reservoir_J_per_m2": 1.2, "values_are": "means over the cells", "cells_without_a_result": 0, "barrier_standard_error_eV": 0.27, "barrier_standard_error_is": "from the 0.27 eV by which such a contact's cells usually scatter", "chemical_potentials_against_the_elements_eV": {"Si": -0.36, "C": -0.36, "Pt": -0.49, "Te": -0.36}, "cells": [{"contact_face": "(0001)", "contact_strains_percent": [1.5, 1.5], "area_angstrom2": 57.4, "formula": "C63Pt19Si70Te24", "electron_barrier_eV": 1.09, "hole_barrier_eV": 2.05, "interface_energy_J_per_m2": 0.78, "rough_electron_barrier_at_the_opposite_face_eV": 1.66, "k_mesh": [4, 4, 1], "largest_force_eV_per_angstrom": 0.091, "relaxation_settled": true, "thickest_mixed_layer_angstrom": 0.0, "contact_atoms": 43, "contact_atoms_over_3.6_angstrom_from_the_semiconductors": 28, "structure_from_the_learned_potential": {"lattice_angstrom": [[-1.538, 7.991, 0.0], [-6.152, -5.327, 0.0], [-0.253, 1.428, 43.116]], "species": ["Te", "Te", "Te", "Te", "Pt", "Pt", "Pt", "Pt", "Si", "Si", "Si", "Si", "Si", "Si", "Si", "C", "C", "C", "C", "C", "C", "C", "Si", "Si", "Si", "Si", "Si", "Si", "Si", "C", "C", "C", "C", "C", "C", "C", "Si", "Si", "Si", "Si", "Si", "Si", "Si", "C", "C", "C", "C", "C", "C", "C", "Si", "Si", "Si", "Si", "Si", "Si", "Si", "C", "C", "C", "C", "C", "C", "C", "Si", "Si", "Si", "Si", "Si", "Si", "Si", "C", "C", "C", "C", "C", "C", "C", "Si", "Si", "Si", "Si", "Si", "Si", "Si", "C", "C", "C", "C", "C", "C", "C", "Si", "Si", "Si", "Si", "Si", "Si", "Si", "C", "C", "C", "C", "C", "C", "C", "Si", "Si", "Si", "Si", "Si", "Si", "Si", "C", "C", "C", "C", "C", "C", "C", "Si", "Si", "Si", "Si", "Si", "Si", "Si", "C", "C", "C", "C", "C", "C", "C", "Si", "Si", "Si", "Si", "Si", "Si", "Si", "Pt", "Pt", "Pt", "Te", "Te", "Te", "Te", "Te", "Te", "Te", "Te", "Pt", "Pt", "Pt", "Pt", "Pt", "Pt", "Pt", "Pt", "Te", "Te", "Te", "Te", "Te", "Te", "Te", "Te", "Pt", "Pt", "Pt", "Pt", "Te", "Te", "Te", "Te"], "cartesian_positions_angstrom": [[-3.335, -1.042, -15.253], [-3.593, 2.962, -15.249], [-6.928, 0.739, -15.251], [-6.162, -3.55, -15.021], [-4.617, 0.885, -13.722], [-1.132, -0.643, -13.688], [-1.533, 3.961, -13.686], [-5.033, 4.67, -13.685], [-3.079, 5.327, -12.479], [-5.928, -0.482, -12.344], [-5.144, 2.703, -12.344], [-2.779, 0.431, -12.344], [-1.382, 2.32, -12.1], [-5.938, -5.024, -12.101], [-4.993, -2.636, -12.097], [-3.079, 5.324, -10.525], [-6.148, -0.02, -10.472], [-3.064, 0.009, -10.472], [-4.633, 2.666, -10.473], [-0.012, 0.013, -10.276], [-1.521, 2.663, -10.275], [-4.623, -2.682, -10.273], [-1.538, 4.454, -9.809], [-1.553, -0.898, -9.808], [-4.603, 4.428, -9.807], [-3.095, 1.779, -9.785], [-6.15, 1.756, -9.784], [-4.602, -0.877, -9.783], [-6.153, -3.553, -9.629], [-1.554, -0.899, -7.901], [-1.54, 4.456, -7.902], [-4.598, 4.429, -7.9], [-6.144, 1.762, -7.886], [-3.091, 1.772, -7.887], [-4.61, -0.877, -7.886], [-6.153, -3.553, -7.788], [-3.079, -1.785, -7.255], [-1.544, 6.219, -7.255], [-3.068, 3.551, -7.254], [-6.153, -1.758, -7.234], [-1.554, 0.876, -7.235], [-6.136, 3.54, -7.235], [-4.614, 0.886, -7.236], [-1.546, 0.882, -5.345], [-3.07, 3.551, -5.356], [-6.152, -1.767, -5.344], [-1.54, 6.219, -5.356], [-3.079, -1.781, -5.356], [-4.614, 0.887, -5.346], [-6.143, 3.547, -5.345], [-6.152, -3.553, -4.729], [-1.539, 4.444, -4.724], [-4.612, -0.888, -4.722], [-6.152, 1.773, -4.722], [-1.542, -0.892, -4.724], [-3.078, 1.776, -4.722], [-4.609, 4.437, -4.723], [-6.152, -3.552, -2.836], [-1.538, 4.44, -2.836], [-4.614, -0.888, -2.836], [-6.152, 1.776, -2.836], [-1.538, -0.888, -2.836], [-3.076, 1.776, -2.836], [-4.614, 4.44, -2.836], [-4.614, -2.664, -2.205], [-6.152, 0.0, -2.205], [-3.076, 0.0, -2.205], [-4.614, 2.664, -2.205], [0.0, 0.0, -2.205], [-1.538, 2.664, -2.205], [-3.076, 5.327, -2.205], [-4.614, -2.664, -0.312], [-6.152, 0.0, -0.312], [-3.076, 0.0, -0.312], [-4.614, 2.664, -0.312], [0.0, 0.0, -0.312], [-1.538, 2.664, -0.312], [-3.076, 5.327, -0.312], [-6.152, -3.552, 0.312], [-1.538, 4.44, 0.312], [-4.614, -0.888, 0.312], [-6.152, 1.776, 0.312], [-1.538, -0.888, 0.312], [-3.076, 1.776, 0.312], [-4.614, 4.44, 0.312], [-6.152, -3.552, 2.199], [-1.538, 4.44, 2.199], [-4.614, -0.888, 2.199], [-6.152, 1.776, 2.199], [-1.538, -0.888, 2.199], [-3.076, 1.776, 2.199], [-4.614, 4.44, 2.199], [-1.538, 0.888, 2.83], [-3.076, 3.552, 2.83], [-6.152, -1.776, 2.83], [-1.538, 6.215, 2.83], [-3.076, -1.776, 2.83], [-4.614, 0.888, 2.83], [-6.152, 3.552, 2.83], [-1.537, 0.889, 4.729], [-3.075, 3.552, 4.73], [-6.149, -1.775, 4.735], [-1.539, 6.217, 4.731], [-3.075, -1.773, 4.729], [-4.613, 0.887, 4.732], [-6.152, 3.552, 4.728], [-6.151, -3.553, 5.346], [-1.537, 4.441, 5.345], [-4.609, -0.887, 5.353], [-6.152, 1.777, 5.343], [-1.54, -0.885, 5.35], [-3.074, 1.775, 5.346], [-4.615, 4.442, 5.34], [-4.618, 4.445, 7.234], [-3.072, 1.777, 7.242], [-6.15, 1.777, 7.241], [-1.537, 4.444, 7.246], [-6.154, -3.56, 7.247], [-1.544, -0.884, 7.252], [-4.603, -0.888, 7.262], [-4.606, 2.672, 7.848], [-6.144, 0.004, 7.851], [-1.539, 2.665, 7.856], [-3.085, 5.331, 7.858], [-4.62, -2.673, 7.864], [-1.542, 7.979, 7.867], [-3.067, 0.014, 7.898], [-4.603, 2.683, 9.734], [-3.093, 5.326, 9.757], [-1.536, 2.677, 9.763], [-6.136, 0.01, 9.776], [-4.644, -2.683, 9.789], [-1.547, 7.955, 9.789], [-3.064, 0.033, 9.831], [-1.536, 4.461, 10.322], [-6.114, 1.794, 10.331], [-4.605, -0.893, 10.358], [-6.198, -3.591, 10.373], [-4.624, 4.439, 10.411], [-3.08, 1.842, 10.472], [-1.552, -0.92, 10.485], [-4.774, 4.494, 12.711], [-3.042, 2.426, 12.772], [-1.682, -1.214, 12.83], [-5.654, 2.015, 12.873], [-1.589, 4.675, 12.862], [-0.731, 1.243, 12.88], [-4.372, -1.171, 12.894], [-2.647, 2.706, 15.753], [-5.674, 0.078, 15.908], [-1.777, -1.248, 15.744], [-4.825, -3.876, 15.818], [-3.344, 0.503, 16.971], [-6.448, -2.16, 16.955], [-4.086, 4.53, 16.977], [-7.183, 1.891, 16.975], [-1.782, 4.979, 18.422], [-4.872, 2.304, 18.414], [-1.047, 0.969, 18.432], [-4.133, -1.711, 18.408], [-2.569, 2.763, 19.608], [-5.633, 0.09, 19.626], [-1.825, -1.259, 19.599], [-4.886, -3.927, 19.615], [-3.33, 0.547, 22.458], [-6.413, -2.132, 22.456], [-4.127, 4.529, 22.458], [-7.176, 1.847, 22.458], [-4.11, -1.676, 23.805], [-1.021, 0.971, 23.804], [-4.878, 2.307, 23.814], [-1.811, 4.963, 23.803], [-2.559, 2.736, 25.178], [-5.665, 0.084, 25.181], [-1.8, -1.244, 25.178], [-4.869, -3.889, 25.18]]}, "structure_relaxed_in_r2scan": {"lattice_angstrom": [[-1.538, 7.991, 0.0], [-6.152, -5.327, 0.0], [-0.243, 1.443, 43.062]], "species": ["Te", "Te", "Te", "Te", "Pt", "Pt", "Pt", "Pt", "Si", "Si", "Si", "Si", "Si", "Si", "Si", "C", "C", "C", "C", "C", "C", "C", "Si", "Si", "Si", "Si", "Si", "Si", "Si", "C", "C", "C", "C", "C", "C", "C", "Si", "Si", "Si", "Si", "Si", "Si", "Si", "C", "C", "C", "C", "C", "C", "C", "Si", "Si", "Si", "Si", "Si", "Si", "Si", "C", "C", "C", "C", "C", "C", "C", "Si", "Si", "Si", "Si", "Si", "Si", "Si", "C", "C", "C", "C", "C", "C", "C", "Si", "Si", "Si", "Si", "Si", "Si", "Si", "C", "C", "C", "C", "C", "C", "C", "Si", "Si", "Si", "Si", "Si", "Si", "Si", "C", "C", "C", "C", "C", "C", "C", "Si", "Si", "Si", "Si", "Si", "Si", "Si", "C", "C", "C", "C", "C", "C", "C", "Si", "Si", "Si", "Si", "Si", "Si", "Si", "C", "C", "C", "C", "C", "C", "C", "Si", "Si", "Si", "Si", "Si", "Si", "Si", "Pt", "Pt", "Pt", "Te", "Te", "Te", "Te", "Te", "Te", "Te", "Te", "Pt", "Pt", "Pt", "Pt", "Pt", "Pt", "Pt", "Pt", "Te", "Te", "Te", "Te", "Te", "Te", "Te", "Te", "Pt", "Pt", "Pt", "Pt", "Te", "Te", "Te", "Te"], "cartesian_positions_angstrom": [[-3.329, -1.064, -15.276], [-3.576, 2.962, -15.267], [-6.945, 0.739, -15.275], [-6.224, -3.545, -15.036], [-4.62, 0.882, -13.736], [-1.172, -0.67, -13.673], [-1.559, 4.009, -13.672], [-4.963, 4.655, -13.671], [-3.07, 5.34, -12.427], [-5.925, -0.483, -12.342], [-5.144, 2.696, -12.339], [-2.786, 0.447, -12.34], [-1.41, 2.34, -12.107], [-5.938, -5.057, -12.11], [-4.952, -2.619, -12.115], [-3.075, 5.327, -10.492], [-6.145, -0.021, -10.463], [-3.064, 0.015, -10.462], [-4.634, 2.665, -10.461], [-0.009, 0.016, -10.28], [-1.517, 2.663, -10.279], [-4.623, -2.682, -10.283], [-1.532, 4.451, -9.8], [-1.552, -0.889, -9.802], [-4.606, 4.428, -9.803], [-3.092, 1.781, -9.785], [-6.149, 1.757, -9.785], [-4.601, -0.879, -9.786], [-6.15, -3.552, -9.638], [-1.551, -0.896, -7.893], [-1.538, 4.454, -7.892], [-4.6, 4.431, -7.893], [-6.145, 1.763, -7.882], [-3.09, 1.776, -7.881], [-4.607, -0.877, -7.882], [-6.151, -3.553, -7.795], [-3.077, -1.783, -7.258], [-1.543, 6.219, -7.256], [-3.07, 3.553, -7.257], [-6.151, -1.76, -7.242], [-1.553, 0.88, -7.242], [-6.137, 3.542, -7.242], [-4.614, 0.887, -7.241], [-1.546, 0.883, -5.344], [-3.07, 3.551, -5.353], [-6.152, -1.767, -5.345], [-1.541, 6.22, -5.352], [-3.079, -1.781, -5.353], [-4.614, 0.887, -5.344], [-6.143, 3.547, -5.344], [-6.152, -3.552, -4.735], [-1.538, 4.444, -4.729], [-4.612, -0.888, -4.727], [-6.151, 1.774, -4.727], [-1.542, -0.891, -4.729], [-3.077, 1.776, -4.727], [-4.61, 4.437, -4.729], [-6.152, -3.552, -2.836], [-1.538, 4.44, -2.836], [-4.614, -0.888, -2.836], [-6.152, 1.776, -2.836], [-1.538, -0.888, -2.836], [-3.076, 1.776, -2.836], [-4.614, 4.44, -2.836], [-4.614, -2.664, -2.205], [-6.152, 0.0, -2.205], [-3.076, 0.0, -2.205], [-4.614, 2.664, -2.205], [0.0, 0.0, -2.205], [-1.538, 2.664, -2.205], [-3.076, 5.327, -2.205], [-4.614, -2.664, -0.312], [-6.152, 0.0, -0.312], [-3.076, 0.0, -0.312], [-4.614, 2.664, -0.312], [0.0, 0.0, -0.312], [-1.538, 2.664, -0.312], [-3.076, 5.327, -0.312], [-6.152, -3.552, 0.312], [-1.538, 4.44, 0.312], [-4.614, -0.888, 0.312], [-6.152, 1.776, 0.312], [-1.538, -0.888, 0.312], [-3.076, 1.776, 0.312], [-4.614, 4.44, 0.312], [-6.152, -3.552, 2.199], [-1.538, 4.44, 2.199], [-4.614, -0.888, 2.199], [-6.152, 1.776, 2.199], [-1.538, -0.888, 2.199], [-3.076, 1.776, 2.199], [-4.614, 4.44, 2.199], [-1.538, 0.888, 2.83], [-3.076, 3.552, 2.83], [-6.152, -1.776, 2.83], [-1.538, 6.215, 2.83], [-3.076, -1.776, 2.83], [-4.614, 0.888, 2.83], [-6.152, 3.552, 2.83], [-1.539, 0.89, 4.724], [-3.076, 3.554, 4.726], [-6.15, -1.773, 4.731], [-1.541, 6.219, 4.726], [-3.076, -1.772, 4.725], [-4.614, 0.889, 4.727], [-6.152, 3.553, 4.724], [-6.153, -3.553, 5.348], [-1.538, 4.444, 5.348], [-4.609, -0.885, 5.356], [-6.153, 1.778, 5.345], [-1.541, -0.883, 5.352], [-3.075, 1.776, 5.347], [-4.616, 4.444, 5.344], [-4.621, 4.448, 7.229], [-3.074, 1.781, 7.234], [-6.15, 1.78, 7.233], [-1.538, 4.45, 7.238], [-6.156, -3.556, 7.239], [-1.543, -0.882, 7.245], [-4.605, -0.883, 7.256], [-4.607, 2.675, 7.853], [-6.144, 0.008, 7.862], [-1.541, 2.672, 7.86], [-3.087, 5.333, 7.868], [-4.624, -2.668, 7.873], [-1.541, 7.982, 7.872], [-3.066, 0.019, 7.904], [-4.607, 2.69, 9.724], [-3.096, 5.324, 9.754], [-1.542, 2.683, 9.75], [-6.135, 0.018, 9.778], [-4.644, -2.669, 9.786], [-1.546, 7.966, 9.779], [-3.057, 0.037, 9.823], [-1.543, 4.462, 10.33], [-6.116, 1.807, 10.338], [-4.592, -0.884, 10.365], [-6.203, -3.58, 10.368], [-4.632, 4.442, 10.427], [-3.085, 1.853, 10.478], [-1.547, -0.923, 10.488], [-4.82, 4.484, 12.726], [-3.08, 2.432, 12.78], [-1.623, -1.225, 12.837], [-5.688, 2.026, 12.877], [-1.556, 4.638, 12.866], [-0.768, 1.247, 12.881], [-4.283, -1.147, 12.9], [-2.64, 2.694, 15.781], [-5.663, 0.064, 15.945], [-1.755, -1.251, 15.762], [-4.828, -3.88, 15.836], [-3.331, 0.501, 17.007], [-6.442, -2.167, 16.979], [-4.084, 4.534, 17.003], [-7.171, 1.892, 16.996], [-1.763, 4.991, 18.439], [-4.86, 2.316, 18.445], [-1.027, 0.973, 18.46], [-4.126, -1.705, 18.442], [-2.542, 2.792, 19.61], [-5.615, 0.116, 19.663], [-1.81, -1.24, 19.604], [-4.867, -3.905, 19.651], [-3.35, 0.505, 22.446], [-6.427, -2.155, 22.445], [-4.135, 4.495, 22.446], [-7.19, 1.814, 22.443], [-4.122, -1.709, 23.795], [-1.038, 0.935, 23.791], [-4.888, 2.267, 23.799], [-1.823, 4.935, 23.798], [-2.577, 2.697, 25.146], [-5.675, 0.047, 25.157], [-1.816, -1.281, 25.144], [-4.889, -3.941, 25.134]]}}], "notes_on_the_results": {"notes": ["the search could add or remove atoms at the chemical potentials given, as if from a reservoir, and the interface energy includes what that gained; had the two crystals been their only source, with pure elements left over, the same cells would give 1.20 J/m², or less if those elements reacted in turn"]}, "run_times": ["structure search with the learned potential PET-MAD (176 atoms): 855 s on 16 vCPUs (AMD EPYC).", "r²SCAN relaxation in our DFT code (176 atoms): 139 s on 16 vCPUs (AMD EPYC).", "r²SCAN single point in our DFT code (176 atoms): 718 s on 16 vCPUs (AMD EPYC)."]}